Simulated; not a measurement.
{"series": "A molecule parts over two of the surface's atoms (the proton's relay: none; the surface: bare In₀.₅Ga₀.₅As(110); the atoms to which its halves are drawn: Ga and As)", "what_changes": "the etchant", "about": "These values are gathered from the members' own records, and the series may have further members that aren't given here. A pair of members is compared in the methods that have both. The methods disagree on it if two put it in opposite orders, each by more than any stated margin, and it's otherwise too close to tell if one is within that margin. Signs are counted likewise. A percentage is null where the mean size is within the margin. Agreement between methods doesn't show that they're right.", "quantities": [{"quantity": "the adsorption energy, in eV", "methods_and_checks": ["Plane-wave PAW DFT on slabs in VASP 6.6.1, with no zero-point terms. A learned potential proposed the structures, r²SCAN+rVV10 converged them, and any other method is a single point on those. This sort of step hasn't been checked against measurements. Where 17 saddles from the same search were set against experiments, mostly for small molecules on silicon and metals, r²SCAN+rVV10's energy from the gas was off by 0.38 eV on average (70% of their mean size), and too low in 16. These checks, and any counts of repeated searches, are from calculations in our DFT code, another code. The quickest 26 of 28 steps that were searched afresh in both codes had the same sort of outcome, though in one a search found only a part of the path. Their r²SCAN+rVV10 barriers and other energies differed by a mean 0.018 eV (under 2%), and by at most 0.05 eV but for two reaction energies (0.13 and 0.28 eV), whose searches probably found different products. The other 2 weren't compared. RPBE has no dispersion term, so can put a state that dispersion binds, as it does a large adsorbed molecule, far too high. The methods' agreement is therefore also counted without it."], "members": [{"member": "HCl", "note": "Its own record lists a doubt.", "r²SCAN+rVV10": -0.49, "HSE06-D3(BJ)": -0.52, "rev-vdW-DF2": -0.43, "RPBE": -0.02}, {"member": "HF", "note": "Its own record lists a doubt.", "r²SCAN+rVV10": -0.59, "HSE06-D3(BJ)": -0.51, "rev-vdW-DF2": -0.49, "RPBE": -0.22}], "agreement": {"margin": 0.03, "all methods but RPBE": {"on_each_member's_sign": {"agree": 2, "disagree": 0}, "on_each_pair's_order": {"agree": 0, "disagree": 0, "too_close_to_tell": 1}}, "all methods": {"on_each_member's_sign": {"agree": 1, "disagree": 0, "too_close_to_tell": 1}, "on_each_pair's_order": {"agree": 0, "disagree": 0, "too_close_to_tell": 1}}, "HSE06-D3(BJ) against r²SCAN+rVV10": {"on_each_member's_sign": {"agree": 2, "disagree": 0}, "on_each_pair's_order": {"agree": 0, "disagree": 0, "too_close_to_tell": 1}, "mean_difference": 0.025, "mean_absolute_difference_as_percent_of_the_mean_size": 10.2, "mean_absolute_difference_in_changes_between_members_as_percent_of_their_mean_size": 110.0}, "rev-vdW-DF2 against r²SCAN+rVV10": {"on_each_member's_sign": {"agree": 2, "disagree": 0}, "on_each_pair's_order": {"agree": 1, "disagree": 0}, "mean_difference": 0.08, "mean_absolute_difference_as_percent_of_the_mean_size": 14.8, "mean_absolute_difference_in_changes_between_members_as_percent_of_their_mean_size": 40.0}, "RPBE against r²SCAN+rVV10": {"on_each_member's_sign": {"agree": 1, "disagree": 0, "too_close_to_tell": 1}, "on_each_pair's_order": {"agree": 1, "disagree": 0}, "mean_difference": 0.42, "mean_absolute_difference_as_percent_of_the_mean_size": 77.8, "mean_absolute_difference_in_changes_between_members_as_percent_of_their_mean_size": 100.0}}}, {"quantity": "the reaction energy, in eV", "methods_and_checks": ["Plane-wave PAW DFT on slabs in VASP 6.6.1, with no zero-point terms. A learned potential proposed the structures, r²SCAN+rVV10 converged them, and any other method is a single point on those. This sort of step hasn't been checked against measurements. Where 17 saddles from the same search were set against experiments, mostly for small molecules on silicon and metals, r²SCAN+rVV10's energy from the gas was off by 0.38 eV on average (70% of their mean size), and too low in 16. These checks, and any counts of repeated searches, are from calculations in our DFT code, another code. The quickest 26 of 28 steps that were searched afresh in both codes had the same sort of outcome, though in one a search found only a part of the path. Their r²SCAN+rVV10 barriers and other energies differed by a mean 0.018 eV (under 2%), and by at most 0.05 eV but for two reaction energies (0.13 and 0.28 eV), whose searches probably found different products. The other 2 weren't compared. RPBE has no dispersion term, so can put a state that dispersion binds, as it does a large adsorbed molecule, far too high. The methods' agreement is therefore also counted without it."], "members": [{"member": "HCl", "note": "Its own record lists a doubt. Its path ends as Cl (on 1 Ga) + H (on 1 As). It's to the lowest product found, which is at another bond or site than the path. The path's own is -1.11 eV in r²SCAN+rVV10.", "r²SCAN+rVV10": -1.31, "HSE06-D3(BJ)": -1.35, "rev-vdW-DF2": -1.16, "RPBE": -0.75}, {"member": "HF", "note": "Its own record lists a doubt. Its path ends as F (on 1 Ga) + H (on 1 As). It's to the lowest product found, which is at another bond or site than the path. The path's own is -0.71 eV in r²SCAN+rVV10.", "r²SCAN+rVV10": -0.93, "HSE06-D3(BJ)": -0.83, "rev-vdW-DF2": -0.79, "RPBE": -0.52}], "agreement": {"margin": 0.03, "all methods but RPBE": {"on_each_member's_sign": {"agree": 2, "disagree": 0}, "on_each_pair's_order": {"agree": 1, "disagree": 0}}, "all methods": {"on_each_member's_sign": {"agree": 2, "disagree": 0}, "on_each_pair's_order": {"agree": 1, "disagree": 0}}, "HSE06-D3(BJ) against r²SCAN+rVV10": {"on_each_member's_sign": {"agree": 2, "disagree": 0}, "on_each_pair's_order": {"agree": 1, "disagree": 0}, "mean_difference": 0.03, "mean_absolute_difference_as_percent_of_the_mean_size": 6.3, "mean_absolute_difference_in_changes_between_members_as_percent_of_their_mean_size": 36.8}, "rev-vdW-DF2 against r²SCAN+rVV10": {"on_each_member's_sign": {"agree": 2, "disagree": 0}, "on_each_pair's_order": {"agree": 1, "disagree": 0}, "mean_difference": 0.145, "mean_absolute_difference_as_percent_of_the_mean_size": 12.9, "mean_absolute_difference_in_changes_between_members_as_percent_of_their_mean_size": 2.6}, "RPBE against r²SCAN+rVV10": {"on_each_member's_sign": {"agree": 2, "disagree": 0}, "on_each_pair's_order": {"agree": 1, "disagree": 0}, "mean_difference": 0.485, "mean_absolute_difference_as_percent_of_the_mean_size": 43.3, "mean_absolute_difference_in_changes_between_members_as_percent_of_their_mean_size": 39.5}}}]}